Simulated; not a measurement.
{"formula": "SnB12H12", "space_group": "C2/c", "property": "relaxed structure and formation energy", "method": {"name": "r²SCAN", "program": "dft", "known_error": "On compounds other than oxides and halides in our tests, it missed measured formation enthalpies by 0.06 eV per atom and volumes by 1.6% on average. Its competing phases and elements may have used any of our builds. Put on one zero, their energies agreed within 0.13 meV per atom in nine of ten, but about one magnetic run in fifty ended in another state."}, "notes": ["A learned potential took the relaxation's first steps, and DFT finished it. No distortion of lower symmetry was looked for, except any that an order of spins or orbitals brings, so the crystal may be unstable against one.", "The values with spin–orbit coupling rest on a further run, with no atom moved. All the others leave it out.", "The hull is built from a list of measured and predicted phases of these elements, in the same method. Most of those were relaxed by a learned potential and then loosely by DFT, which in a few left the potential's cell as it was.", "The formation energy leaves out zero-point energy, which matters with so much hydrogen.", "A label such as B1 counts that element's sites, in the structure's order.", "Our list of phases has no other structure of this formula, so none was compared.", "The gap in r²SCAN is typically 20 to 30% too narrow, by our tests."], "structure": {"cell": {"a": 7.11, "b": 12.98, "c": 10.674, "beta": 90.51}, "sites": [["Sn", "4e", 0, 0.1791, 0.25], ["B", "8f", 0.0361, 0.1671, 0.9068], ["B", "8f", 0.0806, 0.0564, 0.8136], ["B", "8f", 0.0806, 0.2786, 0.8141], ["B", "8f", 0.1517, 0.2349, 0.6637], ["B", "8f", 0.1544, 0.0982, 0.6622], ["B", "8f", 0.2237, 0.1672, 0.7994], ["H", "8f", 0.0646, 0.1669, 0.0178], ["H", "8f", 0.1151, 0.3344, 0.1622], ["H", "8f", 0.1391, 0.3572, 0.8581], ["H", "8f", 0.1428, 0.0203, 0.3612], ["H", "8f", 0.2363, 0.4491, 0.3986], ["H", "8f", 0.2418, 0.2157, 0.3997]], "relaxed_in": "r²SCAN", "before_relaxation": {"source": "a guess, made by putting other elements into another crystal's structure, and relaxing or resizing it with learned potentials", "space_group": "C2/c", "cell": {"a": 6.949, "b": 12.594, "c": 10.822, "beta": 90.44}, "sites": [["Sn", "4e", 0, 0.1867, 0.25], ["B", "8f", 0.0377, 0.1616, 0.9052], ["B", "8f", 0.0829, 0.0476, 0.8125], ["B", "8f", 0.0829, 0.2767, 0.8129], ["B", "8f", 0.1549, 0.2312, 0.6638], ["B", "8f", 0.1572, 0.0903, 0.6626], ["B", "8f", 0.2284, 0.1612, 0.7981], ["H", "8f", 0.0693, 0.1615, 0.0143], ["H", "8f", 0.1069, 0.3407, 0.1629], ["H", "8f", 0.145, 0.3572, 0.8557], ["H", "8f", 0.1481, 0.0309, 0.3599], ["H", "8f", 0.2316, 0.4585, 0.3983], ["H", "8f", 0.2355, 0.2183, 0.3996]]}}, "values": {"formation_energy_eV_per_atom": -0.166, "energy_above_hull_meV_per_atom": 0, "cohesive_energy_eV_per_atom": 4.39, "band_gap_eV": 3.72, "gap_is_direct": true, "least_direct_gap_eV": 3.72, "density_g_per_cm3": 1.76, "volume_Å3_per_atom": 9.85, "magnetic_order": "none", "formation_energy_with_spin_orbit_eV_per_atom": -0.164, "band_gap_with_spin_orbit_eV": 3.64, "least_direct_gap_with_spin_orbit_eV": 3.64, "dimensions_of_bonding": 3, "is_polar": false, "nearest_neighbours_Å": {"B–H": 1.19, "Sn–H": 2.37}, "neighbours": {"Sn": "8 H at 2.37 to 2.58 Å", "B1, B2, B3, B4, B5 and B6": "1 H at 1.19 to 1.21 Å and 5 B at 1.76 to 1.79 Å", "H1, H2, H4 and H6": "1 B at 1.20 to 1.21 Å and 1 Sn at 2.37 to 2.58 Å", "H3 and H5": "1 B at 1.19 to 1.20 Å"}, "shortest_distances_of_other_pairs_Å": {"Sn–B": 2.85}, "lowest_mixture_of_other_formulas": [{"formula": "B14H16", "space_group": "C2/c", "share_of_atoms": 0.9, "formation_energy_eV_per_atom": -0.108, "structure_is_by_analogy": true}, {"formula": "B", "share_of_atoms": 0.06}, {"formula": "Sn", "share_of_atoms": 0.04}], "energy_above_that_mixture_meV_per_atom": -68}, "notes_on_the_results": {"notes": ["The formation energy is relative to grey Sn, α-rhombohedral B and H₂ molecules.", "The relaxed crystal is itself among the listed phases, one built by analogy with a form of CaB₁₂H₁₂.", "No moments survive from a start with parallel spins.", "The band gap is direct, at Γ. The valence bands are as high at a point near k = (0, 0.33, 0), to within 0.01 eV. Here k is in the reciprocal axes of the conventional cell."]}, "run_times": {"relaxation_and_ground_state": ["The learned potential PET-MAD, first guess at the structure, which DFT may not use (50 atoms): 28 s on 4 vCPUs (AMD EPYC).", "r²SCAN single point (50 atoms, 24 k-points, spin-polarised): 6 s on 16 vCPUs (AMD EPYC).", "r²SCAN single point (50 atoms, 18 k-points): 11 s on 4 vCPUs (Intel Xeon).", "r²SCAN relaxation, 2 runs (50 atoms): 14 s (24 k-points, 9 steps) and 18 s (81 k-points, 2 steps) on 16 vCPUs (Intel Xeon).", "r²SCAN single point with band energies, 2 runs (50 atoms, 24 k-points): 7 s (bands at 53 k-points) and 10 s (bands at 15 k-points) on 16 vCPUs.", "r²SCAN+SOC single point with band energies (50 atoms, 18 k-points, bands at 12 k-points): 15 s on 16 vCPUs (Intel Xeon).", "Together these used 21 vCPU-minutes."]}}